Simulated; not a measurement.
{"formula": "YPdGe", "space_group": "Imm2", "property": "vacancy", "of": {"defect": "Y vacancy", "site": ["Y", "4d", 0, 0.3327, 0.0083], "charge": 0}, "method": {"name": "r²SCAN supercell, relaxed in a fixed cell", "program": "dft", "known_error": "In 25 pure metals the vacancy's energy was 0.3 eV from the measured one on average and up to 1.1 eV off; no alloy or metallic compound was checked, and of magnetic compounds only two oxides, whose O vacancies were 0.3 and 0.9 eV too high."}, "notes": ["It is in a supercell of 72 atoms that repeats every 11.4 Å.", "In the compound the chemical potential of Y is at most its element's, and wherever it is lower, the vacancy costs less by as much.", "An element's sites are numbered in the order in which the structure lists them."], "structure": {"cell": {"a": 4.379, "b": 21.073, "c": 7.587}, "sites": [["Y", "2a", 0, 0, 0], ["Y", "2b", 0, 0.5, 0.0838], ["Y", "4d", 0, 0.1665, 0.0839], ["Y", "4d", 0, 0.3327, 0.0083], ["Pd", "4d", 0, 0.0719, 0.3725], ["Pd", "4d", 0, 0.233, 0.7164], ["Pd", "4d", 0, 0.396, 0.3768], ["Ge", "4d", 0, 0.0944, 0.7044], ["Ge", "4d", 0, 0.2647, 0.3872], ["Ge", "4d", 0, 0.4356, 0.7038]], "relaxed_in": "r²SCAN", "starting_structure": "a calculated one from the Materials Project"}, "values": {"formation_energy_with_its_atom_put_in_its_element_eV": 3.86, "the_same_with_no_atom_moved_eV": 4.06, "element_as": "hcp Y (space group P6_3/mmc, ferromagnetic in r²SCAN, unlike the real metal; the moments lower that metal by about 40 meV per Y atom)", "change_of_net_moment_muB": 0.0}, "ground_state": {"method": "r²SCAN", "program": "dft", "energy_above_hull_meV_per_atom": 0, "magnetic_order": "none"}, "notes_on_the_results": {"notes": ["Of the sites that DFT relaxed, the cheapest is Y4.", "Relaxing moves the nearest atoms: 6 Pd by between 0.03 Å inwards and 0.07 Å outwards; 6 Ge by 0.03 Å inwards on average; 2 Y by 0.12 Å inwards on average.", "A learned potential (PET-OMat) gave DFT its first guesses, and found no other low minimum by pushing the atoms around this vacancy. Also relaxed: Y3, 0.03 eV higher (its largest move is Y's 0.14 Å); Y2, 0.04 eV higher (its largest move is Y's 0.11 Å); Y1, 0.09 eV higher (its largest move is Y's 0.14 Å)."]}, "run_times": {"this_property": ["The learned potential PET-OMat, relaxations of a supercell with a vacancy (71 atoms, 4 defect positions): 36 s on 16 vCPUs (AMD EPYC).", "r²SCAN relaxation in a fixed cell, 5 runs (18 k-points): from 2.3 min (72 atoms, 4 steps) to 3.4 min (71 atoms, 5 steps) on 16 vCPUs (Intel Xeon), summing to 14 min.", "r²SCAN single point, 18 runs: from 19 s (18 atoms, 72 k-points) to 14 min (71 atoms, 120 k-points) on 16 vCPUs (Intel Xeon), summing to 1.7 h.", "Together these used 31 vCPU-hours.", "Its runs, timed or not, include those on the perfect crystal, but not any shared ones behind its element's energy."]}}